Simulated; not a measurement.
{"series": "dissociative adsorption, as the face changes (reaction: SiCl₄(g) → SiCl₃* + Cl*; crystal: 4H-SiC; cover of the other sites: H; site: an atom of a step's edge and the lower terrace's nearest)", "what_changes": "the face", "about": "These values are gathered from the members' own records, and the series may have further members that aren't given here. A pair of members is compared in the methods that have both. The methods disagree on it if two put it in opposite orders, each by more than any stated margin, and it's otherwise too close to tell if one is within that margin. Signs are counted likewise. A percentage is null where the mean size is within the margin. Agreement between methods doesn't show that they're right.", "quantities": [{"quantity": "the barrier from the lowest earlier minimum on the surface to the saddle, in eV", "methods_and_checks": ["Plane-wave PAW DFT on slabs in the DFT code, with no zero-point terms. A learned potential proposed the structures, r²SCAN+rVV10 converged them, and any other method is a single point on those. This sort of step missed our check against measurements. Against 3 measured activation energies of hydrides' and HCl's sticking on Si(001) and Ge(001), with zero-point terms added and the lowest of our mechanisms for each, r²SCAN+rVV10 was off by 0.33 eV on average (98% of their mean size), and too low in each. On the same structures the error was 0.26 eV (77%) in HSE06-D3(BJ), 0.21 eV (62%) in rev-vdW-DF2, 0.19 eV (57%) in RPBE. An apparent activation energy of sticking is only a rough measure of the saddle's energy from the gas. RPBE has no dispersion term, so can put a state that dispersion binds, as it does a large adsorbed molecule, far too high. The methods' agreement is therefore also counted without it."], "members": [{"member": "(000-1) with bilayer steps, at an atom of a step's edge and the lower terrace's nearest (bare Si and bare C)", "note": "Its reaction energy is for the product in which SiCl₃ goes to the Si atom and Cl to the C atom, and its other values are for a path on which SiCl₃ goes to the C atom and Cl to the Si atom.", "r²SCAN+rVV10": 0.48, "HSE06-D3(BJ)": 0.29, "rev-vdW-DF2": 0.32, "RPBE": 0.8}, {"member": "(0001) with bilayer steps, at an atom of a step's edge and the lower terrace's nearest (bare C and bare Si)", "r²SCAN+rVV10": 0.18, "HSE06-D3(BJ)": 0.04, "rev-vdW-DF2": 0.07, "RPBE": 0.72}], "agreement": {"margin": 0.03, "all methods but RPBE": {"on_each_member's_sign": {"agree": 2, "disagree": 0}, "on_each_pair's_order": {"agree": 1, "disagree": 0}}, "all methods": {"on_each_member's_sign": {"agree": 2, "disagree": 0}, "on_each_pair's_order": {"agree": 1, "disagree": 0}}, "HSE06-D3(BJ) against r²SCAN+rVV10": {"on_each_member's_sign": {"agree": 2, "disagree": 0}, "on_each_pair's_order": {"agree": 1, "disagree": 0}, "mean_difference": -0.165, "mean_absolute_difference_as_percent_of_the_mean_size": 50.0, "mean_absolute_difference_in_changes_between_members_as_percent_of_their_mean_size": 16.7}, "rev-vdW-DF2 against r²SCAN+rVV10": {"on_each_member's_sign": {"agree": 2, "disagree": 0}, "on_each_pair's_order": {"agree": 1, "disagree": 0}, "mean_difference": -0.135, "mean_absolute_difference_as_percent_of_the_mean_size": 40.9, "mean_absolute_difference_in_changes_between_members_as_percent_of_their_mean_size": 16.7}, "RPBE against r²SCAN+rVV10": {"on_each_member's_sign": {"agree": 2, "disagree": 0}, "on_each_pair's_order": {"agree": 1, "disagree": 0}, "mean_difference": 0.43, "mean_absolute_difference_as_percent_of_the_mean_size": 130.3, "mean_absolute_difference_in_changes_between_members_as_percent_of_their_mean_size": 73.3}}}, {"quantity": "the largest rise on the whole way from the reactants to the products, any desorption included, in eV", "methods_and_checks": ["Plane-wave PAW DFT on slabs in the DFT code, with no zero-point terms. A learned potential proposed the structures, r²SCAN+rVV10 converged them, and any other method is a single point on those. This sort of step missed our check against measurements. Against 3 measured activation energies of hydrides' and HCl's sticking on Si(001) and Ge(001), with zero-point terms added and the lowest of our mechanisms for each, r²SCAN+rVV10 was off by 0.33 eV on average (98% of their mean size), and too low in each. On the same structures the error was 0.26 eV (77%) in HSE06-D3(BJ), 0.21 eV (62%) in rev-vdW-DF2, 0.19 eV (57%) in RPBE. An apparent activation energy of sticking is only a rough measure of the saddle's energy from the gas. RPBE has no dispersion term, so can put a state that dispersion binds, as it does a large adsorbed molecule, far too high. The methods' agreement is therefore also counted without it."], "members": [{"member": "(000-1) with bilayer steps, at an atom of a step's edge and the lower terrace's nearest (bare Si and bare C)", "note": "Its reaction energy is for the product in which SiCl₃ goes to the Si atom and Cl to the C atom, and its other values are for a path on which SiCl₃ goes to the C atom and Cl to the Si atom.", "r²SCAN+rVV10": 0.48, "HSE06-D3(BJ)": 0.29, "rev-vdW-DF2": 0.32, "RPBE": 1.04}, {"member": "(0001) with bilayer steps, at an atom of a step's edge and the lower terrace's nearest (bare C and bare Si)", "r²SCAN+rVV10": 0.18, "HSE06-D3(BJ)": 0.04, "rev-vdW-DF2": 0.07, "RPBE": 0.93}], "agreement": {"margin": 0.03, "all methods but RPBE": {"on_each_member's_sign": {"agree": 2, "disagree": 0}, "on_each_pair's_order": {"agree": 1, "disagree": 0}}, "all methods": {"on_each_member's_sign": {"agree": 2, "disagree": 0}, "on_each_pair's_order": {"agree": 1, "disagree": 0}}, "HSE06-D3(BJ) against r²SCAN+rVV10": {"on_each_member's_sign": {"agree": 2, "disagree": 0}, "on_each_pair's_order": {"agree": 1, "disagree": 0}, "mean_difference": -0.165, "mean_absolute_difference_as_percent_of_the_mean_size": 50.0, "mean_absolute_difference_in_changes_between_members_as_percent_of_their_mean_size": 16.7}, "rev-vdW-DF2 against r²SCAN+rVV10": {"on_each_member's_sign": {"agree": 2, "disagree": 0}, "on_each_pair's_order": {"agree": 1, "disagree": 0}, "mean_difference": -0.135, "mean_absolute_difference_as_percent_of_the_mean_size": 40.9, "mean_absolute_difference_in_changes_between_members_as_percent_of_their_mean_size": 16.7}, "RPBE against r²SCAN+rVV10": {"on_each_member's_sign": {"agree": 2, "disagree": 0}, "on_each_pair's_order": {"agree": 1, "disagree": 0}, "mean_difference": 0.655, "mean_absolute_difference_as_percent_of_the_mean_size": 198.5, "mean_absolute_difference_in_changes_between_members_as_percent_of_their_mean_size": 63.3}}}, {"quantity": "the saddle's energy from the gas, in eV", "methods_and_checks": ["Plane-wave PAW DFT on slabs in the DFT code, with no zero-point terms. A learned potential proposed the structures, r²SCAN+rVV10 converged them, and any other method is a single point on those. This sort of step missed our check against measurements. Against 3 measured activation energies of hydrides' and HCl's sticking on Si(001) and Ge(001), with zero-point terms added and the lowest of our mechanisms for each, r²SCAN+rVV10 was off by 0.33 eV on average (98% of their mean size), and too low in each. On the same structures the error was 0.26 eV (77%) in HSE06-D3(BJ), 0.21 eV (62%) in rev-vdW-DF2, 0.19 eV (57%) in RPBE. An apparent activation energy of sticking is only a rough measure of the saddle's energy from the gas. RPBE has no dispersion term, so can put a state that dispersion binds, as it does a large adsorbed molecule, far too high. The methods' agreement is therefore also counted without it."], "members": [{"member": "(000-1) with bilayer steps, at an atom of a step's edge and the lower terrace's nearest (bare Si and bare C)", "note": "Its reaction energy is for the product in which SiCl₃ goes to the Si atom and Cl to the C atom, and its other values are for a path on which SiCl₃ goes to the C atom and Cl to the Si atom.", "r²SCAN+rVV10": 0.08, "HSE06-D3(BJ)": -0.3, "rev-vdW-DF2": -0.07, "RPBE": 1.04}, {"member": "(0001) with bilayer steps, at an atom of a step's edge and the lower terrace's nearest (bare C and bare Si)", "r²SCAN+rVV10": -0.18, "HSE06-D3(BJ)": -0.61, "rev-vdW-DF2": -0.34, "RPBE": 0.93}], "agreement": {"margin": 0.03, "all methods but RPBE": {"on_each_member's_sign": {"agree": 1, "disagree": 1}, "on_each_pair's_order": {"agree": 1, "disagree": 0}}, "all methods": {"on_each_member's_sign": {"agree": 0, "disagree": 2}, "on_each_pair's_order": {"agree": 1, "disagree": 0}}, "HSE06-D3(BJ) against r²SCAN+rVV10": {"on_each_member's_sign": {"agree": 1, "disagree": 1}, "on_each_pair's_order": {"agree": 1, "disagree": 0}, "mean_difference": -0.405, "mean_absolute_difference_as_percent_of_the_mean_size": 311.5, "mean_absolute_difference_in_changes_between_members_as_percent_of_their_mean_size": 19.2}, "rev-vdW-DF2 against r²SCAN+rVV10": {"on_each_member's_sign": {"agree": 1, "disagree": 1}, "on_each_pair's_order": {"agree": 1, "disagree": 0}, "mean_difference": -0.155, "mean_absolute_difference_as_percent_of_the_mean_size": 119.2, "mean_absolute_difference_in_changes_between_members_as_percent_of_their_mean_size": 3.8}, "RPBE against r²SCAN+rVV10": {"on_each_member's_sign": {"agree": 1, "disagree": 1}, "on_each_pair's_order": {"agree": 1, "disagree": 0}, "mean_difference": 1.04, "mean_absolute_difference_as_percent_of_the_mean_size": 796.2, "mean_absolute_difference_in_changes_between_members_as_percent_of_their_mean_size": 57.7}}}, {"quantity": "the adsorption energy, in eV", "methods_and_checks": ["Plane-wave PAW DFT on slabs in the DFT code, with no zero-point terms. A learned potential proposed the structures, r²SCAN+rVV10 converged them, and any other method is a single point on those. This sort of step missed our check against measurements. Against 3 measured activation energies of hydrides' and HCl's sticking on Si(001) and Ge(001), with zero-point terms added and the lowest of our mechanisms for each, r²SCAN+rVV10 was off by 0.33 eV on average (98% of their mean size), and too low in each. On the same structures the error was 0.26 eV (77%) in HSE06-D3(BJ), 0.21 eV (62%) in rev-vdW-DF2, 0.19 eV (57%) in RPBE. An apparent activation energy of sticking is only a rough measure of the saddle's energy from the gas. RPBE has no dispersion term, so can put a state that dispersion binds, as it does a large adsorbed molecule, far too high. The methods' agreement is therefore also counted without it."], "members": [{"member": "(000-1) with bilayer steps, at an atom of a step's edge and the lower terrace's nearest (bare Si and bare C)", "note": "Its reaction energy is for the product in which SiCl₃ goes to the Si atom and Cl to the C atom, and its other values are for a path on which SiCl₃ goes to the C atom and Cl to the Si atom.", "r²SCAN+rVV10": -0.4, "HSE06-D3(BJ)": -0.59, "rev-vdW-DF2": -0.39, "RPBE": 0.23}, {"member": "(0001) with bilayer steps, at an atom of a step's edge and the lower terrace's nearest (bare C and bare Si)", "r²SCAN+rVV10": -0.36, "HSE06-D3(BJ)": -0.53, "rev-vdW-DF2": -0.35, "RPBE": 0.21}], "agreement": {"margin": 0.03, "all methods but RPBE": {"on_each_member's_sign": {"agree": 2, "disagree": 0}, "on_each_pair's_order": {"agree": 1, "disagree": 0}}, "all methods": {"on_each_member's_sign": {"agree": 0, "disagree": 2}, "on_each_pair's_order": {"agree": 0, "disagree": 0, "too_close_to_tell": 1}}, "HSE06-D3(BJ) against r²SCAN+rVV10": {"on_each_member's_sign": {"agree": 2, "disagree": 0}, "on_each_pair's_order": {"agree": 1, "disagree": 0}, "mean_difference": -0.18, "mean_absolute_difference_as_percent_of_the_mean_size": 47.4, "mean_absolute_difference_in_changes_between_members_as_percent_of_their_mean_size": 50.0}, "rev-vdW-DF2 against r²SCAN+rVV10": {"on_each_member's_sign": {"agree": 2, "disagree": 0}, "on_each_pair's_order": {"agree": 1, "disagree": 0}, "mean_difference": 0.01, "mean_absolute_difference_as_percent_of_the_mean_size": 2.6, "mean_absolute_difference_in_changes_between_members_as_percent_of_their_mean_size": 0.0}, "RPBE against r²SCAN+rVV10": {"on_each_member's_sign": {"agree": 0, "disagree": 2}, "on_each_pair's_order": {"agree": 0, "disagree": 0, "too_close_to_tell": 1}, "mean_difference": 0.6, "mean_absolute_difference_as_percent_of_the_mean_size": 157.9, "mean_absolute_difference_in_changes_between_members_as_percent_of_their_mean_size": 150.0}}}, {"quantity": "the reaction energy, in eV", "methods_and_checks": ["Plane-wave PAW DFT on slabs in the DFT code, with no zero-point terms. A learned potential proposed the structures, r²SCAN+rVV10 converged them, and any other method is a single point on those. This sort of step missed our check against measurements. Against 3 measured activation energies of hydrides' and HCl's sticking on Si(001) and Ge(001), with zero-point terms added and the lowest of our mechanisms for each, r²SCAN+rVV10 was off by 0.33 eV on average (98% of their mean size), and too low in each. On the same structures the error was 0.26 eV (77%) in HSE06-D3(BJ), 0.21 eV (62%) in rev-vdW-DF2, 0.19 eV (57%) in RPBE. An apparent activation energy of sticking is only a rough measure of the saddle's energy from the gas. RPBE has no dispersion term, so can put a state that dispersion binds, as it does a large adsorbed molecule, far too high. The methods' agreement is therefore also counted without it."], "members": [{"member": "(000-1) with bilayer steps, at an atom of a step's edge and the lower terrace's nearest (bare Si and bare C)", "note": "Its reaction energy is for the product in which SiCl₃ goes to the Si atom and Cl to the C atom, and its other values are for a path on which SiCl₃ goes to the C atom and Cl to the Si atom.", "r²SCAN+rVV10": -1.42, "HSE06-D3(BJ)": -1.97, "rev-vdW-DF2": -1.59, "RPBE": -0.2}, {"member": "(0001) with bilayer steps, at an atom of a step's edge and the lower terrace's nearest (bare C and bare Si)", "r²SCAN+rVV10": -2.26, "HSE06-D3(BJ)": -2.82, "rev-vdW-DF2": -2.31, "RPBE": -0.83}], "agreement": {"margin": 0.03, "all methods but RPBE": {"on_each_member's_sign": {"agree": 2, "disagree": 0}, "on_each_pair's_order": {"agree": 1, "disagree": 0}}, "all methods": {"on_each_member's_sign": {"agree": 2, "disagree": 0}, "on_each_pair's_order": {"agree": 1, "disagree": 0}}, "HSE06-D3(BJ) against r²SCAN+rVV10": {"on_each_member's_sign": {"agree": 2, "disagree": 0}, "on_each_pair's_order": {"agree": 1, "disagree": 0}, "mean_difference": -0.555, "mean_absolute_difference_as_percent_of_the_mean_size": 30.2, "mean_absolute_difference_in_changes_between_members_as_percent_of_their_mean_size": 1.2}, "rev-vdW-DF2 against r²SCAN+rVV10": {"on_each_member's_sign": {"agree": 2, "disagree": 0}, "on_each_pair's_order": {"agree": 1, "disagree": 0}, "mean_difference": -0.11, "mean_absolute_difference_as_percent_of_the_mean_size": 6.0, "mean_absolute_difference_in_changes_between_members_as_percent_of_their_mean_size": 14.3}, "RPBE against r²SCAN+rVV10": {"on_each_member's_sign": {"agree": 2, "disagree": 0}, "on_each_pair's_order": {"agree": 1, "disagree": 0}, "mean_difference": 1.32, "mean_absolute_difference_as_percent_of_the_mean_size": 72.0, "mean_absolute_difference_in_changes_between_members_as_percent_of_their_mean_size": 25.0}}}]}